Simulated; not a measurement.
{"formula": "BaTiS3", "space_group": "P6_3/mmc", "property": "surface energy and work function", "of": {"face": "(1 0 -1 1)", "terminations": ["2 S, with Ti at 0.35 Å beneath it as cut", "BaS, with Ti at 0.34 Å beneath it as cut"]}, "method": {"name": "r²SCAN on a slab", "program": "dft", "known_error": "In our r²SCAN tests, work functions were 0.2 eV too low on average and up to 0.7 (37 faces of 16 crystals), and five elements' mean surface energies within 21% of measurement; compounds' are untested."}, "notes": ["The surface stress is rough: in our test on one face of a metal, it went from 0.8 to 1.9 N/m with the mesh and the thickness.", "The cut breaks 17.8 Ba–S (3.39 to 3.53 Å), 5.3 Ti–S (2.43 Å) and 1.8 Ti–Ti (2.92 Å) bonds per nm², for the two new faces together.", "The slab's two sides differ, so its energy and stress are their means, and any pair of numbers is in the order of the terminations.", "The slab is bare and stoichiometric. A learned potential (PET-OMat) chose its cut and starting positions, from which r²SCAN relaxed it, with its middle held. A reconstruction may have been missed, and no other thickness was tried.", "The remaining notes are on the crystal's structure and ground state.", "A real form can lie above another if it is made at high pressure or temperature. DFT can also misrank two forms, as r²SCAN puts rutile above anatase, and hcp Co above bcc."], "caution": "Some of these results are doubtful; see the notes after them.", "structure": {"cell": {"a": 6.779, "c": 5.843}, "sites": [["Ba", "2c", "1/3", "2/3", 0.25], ["Ti", "2a", 0, 0, 0], ["S", "6h", 0.8351, 0.6702, 0.25]], "relaxed_in": "r²SCAN", "starting_structure": "a calculated one from the Materials Project", "slab": {"atoms": 30, "thickness_A": 12.4, "surface_cell": {"a": 6.78, "b": 8.95, "gamma": 67.7}}}, "values": {"mean_surface_energy_J_per_m2": 0.48, "work_function_eV": null, "mean_tensile_surface_stress_averaged_over_directions_N_per_m": 0.7, "outer_atoms_move_out_from_slab_middle_A": [{"S": 0.39}, {"S": 0.28, "Ba": -0.39}]}, "ground_state": {"method": "r²SCAN", "program": "dft", "energy_above_hull_meV_per_atom": 13, "magnetic_order": "none"}, "notes_on_the_results": {"notes": ["The crystal has next to no gap, but the slab has one of 0.47 eV, and its Fermi level is taken at the middle of that. So its levels are unreliable, and aren't given as values.", "Relaxing forms new S–S bonds of 2.09 Å.", "Relaxed in a learned potential, the crystal itself gains a little by distorting, which may have lowered this surface energy by up to 0.03 J/m².", "Another cut of this face gives 0.42 J/m², as the mean of its two sides.", "The remaining notes are on the crystal's structure and ground state.", "The crystal lies 13 meV per atom above another structure of this formula, one from Alexandria in space group Cc.", "The ground state's bands, in r²SCAN, touch or overlap only slightly, and that functional can close a real gap."]}, "run_times": {"this_property": ["The learned potential PET-OMat, first guess at the structure, which DFT may not use (10 atoms): 11 s on 4 vCPUs (AMD EPYC).", "The learned potential PET-OMat, screening and relaxations of candidate slabs, 4 runs (at most 112 atoms): from 43 s (1 face) to 5.0 min (12 faces) on 16 vCPUs (AMD EPYC), summing to 9.7 min.", "r²SCAN relaxation in a fixed cell, 5 runs (cell with vacuum): from 88 s (30 atoms, 36 k-points, 7 steps) to 5.7 min (60 atoms, 12 k-points, 8 steps) on 16 vCPUs (Intel Xeon), summing to 15 min.", "r²SCAN single point, 7 runs: from 29 s (10 atoms, 1,127 k-points) to 2.9 min (40 atoms, 49 k-points, cell with vacuum) on 16 vCPUs (Intel Xeon), summing to 13 min.", "r²SCAN single point, 2 runs (10 atoms): 37 s (1,024 k-points) and 74 s (896 k-points) on 4 vCPUs (AMD EPYC).", "r²SCAN single point with band energies, 5 runs (cell with vacuum): from 76 s (30 atoms, 64 k-points, bands at 13 k-points) to 2.8 min (40 atoms, 49 k-points, bands at 20 k-points) on 16 vCPUs (Intel Xeon), summing to 11 min.", "Together these used 13 vCPU-hours.", "These runs were for 5 cuts of its faces together."]}}